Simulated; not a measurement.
{"formula": "KZnF3", "space_group": "Pm-3m", "property": "the electronic permittivity and Born charges in a chosen functional, on the same structure", "method": {"name": "the electrons' response, starting from the crystal as relaxed in r²SCAN", "program": "our DFT code", "settings": {"functional": "r2scan"}, "run_in": "r²SCAN", "as_run": ["Our DFT code calculated the response to a field by perturbation theory in r²SCAN, on the structure from r²SCAN."], "by_quantity": ["birefringence: r²SCAN, on the structure from r²SCAN, of the electrons alone, at long wavelengths; in size", "electronic permittivity: r²SCAN, on the structure from r²SCAN", "refractive index: r²SCAN, on the structure from r²SCAN, of the electrons alone, at long wavelengths"], "in_general": "Perturbation theory in the chosen functional, with no U, gives the electrons' response to a uniform field, with local fields and exchange and correlation. The structure and magnetic order stay the ground state's, so a difference between functionals is the electrons' alone. Against about 20 crystals' measurements, the mean permittivity in PBEsol was typically 10% high, in r²SCAN 4% high and in HSE06 2% off, more at narrow gaps. Our DFT code, or in a repeat VASP, gives the permittivity and the Born charges, and our own scripts impose the crystal's symmetry and the charges' sum rule, and take square roots for the indices."}, "notes": ["Our DFT code calculated the response to a field by perturbation theory in r²SCAN, on the structure from r²SCAN."], "values": {"electronic_permittivity_in_r²SCAN": 2.27, "refractive_index_in_r²SCAN": 1.507, "birefringence_in_r²SCAN": 0}, "structure": {"cell": {"a": 4.046}, "sites": [["K", "1a", 0, 0, 0], ["Zn", "1b", 0.5, 0.5, 0.5], ["F", "3c", 0, 0.5, 0.5]], "relaxed_in": "r²SCAN", "starting_structure": "a measured one from the Crystallography Open Database"}, "notes_on_the_results": {"notes": ["Electronic permittivity ε∞, with the ions held: 2.27. Well below the gap and above the vibrations, the mean gives a refractive index of 1.507.", "Born charges in e, as means over directions: K +1.18, Zn +2.30, F −1.16 (principal values −1.69, −0.90 and −0.90)."]}, "run_times": {"this_calculation": ["Our DFT code, r²SCAN single point (5 atoms, 128 k-points): 2 s on 4 vCPUs (Intel Xeon).", "Our DFT code, r²SCAN DFPT permittivity and Born charges with their ground state (5 atoms, 128 k-points): 7 s on 4 vCPUs (Intel Xeon).", "Together these used 36 vCPU-seconds."]}}